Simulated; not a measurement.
{"formula": "Tl2Cu2SnS4", "space_group": "Ibam", "property": "electric field gradients and quadrupole couplings", "method": {"name": "r²SCAN", "program": "dft", "known_error": "In our tests on 74 crystals, 83 quadrupole couplings of various elements lay typically 10% from the measured ones, and within 25% four times in five, though small ones can be far off."}, "notes": ["The gradients are for atoms at rest. Vzz is the tensor's principal value of largest size. A coupling is the size of eQVzz/h, for the isotope's tabulated quadrupole moment Q (Stone, IAEA, INDC(NDS)-0833, 2021).", "Spin–orbit coupling is left out, which can move the gradients at and beside Tl and Sn. In our tests it moved some heavy elements' by next to nothing, and Bi's in Bi₂Se₃ by over half.", "We haven't compared a gradient at Tl with measurement, so the known error doesn't cover it.", "The remaining notes are on the crystal's structure and ground state.", "r²SCAN puts Cu's and Ag's filled d levels too high, so such a compound's gap is typically 0.6 to 1.1 eV too narrow, and can close.", "With spin–orbit coupling a gap in r²SCAN is usually too narrow, so it needn't be nearer the real one than the gap without."], "caution": "Some of these results are doubtful; see the notes after them.", "structure": {"cell": {"a": 5.29, "b": 11.503, "c": 13.614}, "sites": [["Tl", "8j", 0.2364, 0.3789, 0], ["Cu", "8g", 0, 0.2748, 0.25], ["Sn", "4a", 0, 0, 0.25], ["S", "16k", 0.2328, 0.1308, 0.1448]], "relaxed_in": "r²SCAN", "starting_structure": "a measured one from the Crystallography Open Database"}, "values": {"sites": {"Tl": {"Vzz_1e21_V_per_m2": 7.56, "asymmetry": 0.47}, "Cu": {"Vzz_1e21_V_per_m2": -3.49, "asymmetry": 0.94, "Vzz_axis": "at 29° to its shortest bond (to S)", "isotope": "63Cu", "quadrupole_coupling_size_MHz": 18.5, "highest_NQR_line_MHz": 10.5}, "Sn": {"Vzz_1e21_V_per_m2": 4.56, "asymmetry": 0.14}, "S": {"Vzz_1e21_V_per_m2": 10.2, "asymmetry": 0.46, "isotope": "33S", "quadrupole_coupling_size_MHz": 17.2, "highest_NQR_line_MHz": 8.88}}}, "ground_state": {"method": "r²SCAN", "program": "dft", "energy_above_hull_meV_per_atom": 35, "magnetic_order": "none"}, "notes_on_the_results": {"notes": ["By Löwdin's projections, Cu's d orbitals hold 9.81 electrons, and dxy + dx²−y² − (dxz + dyz)/2 − dz² is +0.02, with z along the axis of Vzz. These counts move charge from anions to cations, so they compare only between sites with like neighbours, and to about 0.03 electron. A positive imbalance makes Vzz more positive, but uneven p orbitals, which aren't counted, often outweigh it.", "Where the asymmetry is near 1, Vzz's sign and axis say little."]}, "run_times": {"this_property": ["r²SCAN single point with electric field gradients (18 atoms, 135 k-points): 13 s on 16 vCPUs (AMD EPYC).", "r²SCAN single point (18 atoms, 135 k-points): 20 s on 16 vCPUs (AMD EPYC).", "Together these used 8.8 vCPU-minutes."]}}